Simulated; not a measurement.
{"formula": "HfOSe", "space_group": "P2_13", "property": "Raman spectrum", "method": {"name": "harmonic modes at Γ, from force constants, Born charges and Raman tensors by perturbation theory in r²SCAN, with Placzek's formula for a powder's areas at 532 nm and 300 K, off resonance", "program": "The DFT code, with our own scripts for the modes, their symmetries and their areas", "known_error": "In our tests on 40 insulators, half of 110 measured Raman lines were met within 1.4%, and nine in ten within 7%; the line of largest area was the one that is measured strongest in 8 of 10 crystals (whose spectra we took from memory), and no efficiency was set against a measured one."}, "notes": ["Strongest means of largest area. Widths aren't calculated, and a narrow line may stand taller.", "Only a few kinds of bond are examined in naming a mode's motion, so it may also stretch others.", "Stability away from Γ wasn't calculated.", "The values leave out spin–orbit coupling.", "The remaining notes are on the crystal's structure and ground state.", "The gap in r²SCAN is typically 20 to 30% too narrow, by our tests.", "With spin–orbit coupling a gap in r²SCAN is usually too narrow, so it needn't be nearer the real one than the gap without."], "structure": {"cell": {"a": 5.806}, "sites": [["Hf", "4a", 0.3269, 0.3269, 0.3269], ["O", "4a", 0.9002, 0.9002, 0.9002], ["Se", "4a", 0.5902, 0.5902, 0.5902]], "relaxed_in": "r²SCAN", "starting_structure": "a calculated one from the Alexandria database"}, "values": {"lines_allowed_by_symmetry": 14, "strongest_line_cm-1": 196, "strongest_line_percent_of_area": 31, "strongest_line_efficiency_1e-9_per_cm_per_sr": 680, "total_efficiency_1e-9_per_cm_per_sr": 2200, "lines": [{"frequency_cm-1": 104, "symmetry": "E", "area_percent_of_strongest": 37, "kinetic_energy_and_motion": "Hf 97%"}, {"frequency_cm-1": 117, "symmetry": "A", "area_percent_of_strongest": 53, "kinetic_energy_and_motion": "Hf 84%"}, {"frequency_cm-1": 121, "symmetry": "T", "area_percent_of_strongest": 7, "kinetic_energy_and_motion": "Hf 85%"}, {"frequency_cm-1": 161, "symmetry": "E", "area_percent_of_strongest": 2, "kinetic_energy_and_motion": "Se 98%"}, {"frequency_cm-1": 165, "symmetry": "T", "area_percent_of_strongest": 17, "kinetic_energy_and_motion": "Se 78%, Hf 19%"}, {"frequency_cm-1": 172, "symmetry": "T", "area_percent_of_strongest": 22, "kinetic_energy_and_motion": "Se 84%"}, {"frequency_cm-1": 185, "symmetry": "T", "area_percent_of_strongest": 7, "kinetic_energy_and_motion": "Hf 72%, Se 27%"}, {"frequency_cm-1": 196, "symmetry": "A", "area_percent_of_strongest": 100, "kinetic_energy_and_motion": "Se 84%, Hf 15%"}, {"frequency_cm-1": 206, "symmetry": "T", "area_percent_of_strongest": 7, "kinetic_energy_and_motion": "Se 52%, Hf 44%"}, {"frequency_cm-1": 298, "symmetry": "A", "area_percent_of_strongest": 8, "kinetic_energy_and_motion": "O 98%"}, {"frequency_cm-1": 327, "symmetry": "T", "area_percent_of_strongest": 8, "kinetic_energy_and_motion": "O 85%"}, {"frequency_cm-1": 460, "symmetry": "E", "area_percent_of_strongest": 49, "kinetic_energy_and_motion": "O 96%; stretches Hf–O"}, {"frequency_cm-1": 470, "symmetry": "T", "area_percent_of_strongest": "<1", "kinetic_energy_and_motion": "O 96%; stretches Hf–O"}, {"frequency_cm-1": 537, "symmetry": "T", "area_percent_of_strongest": 10, "kinetic_energy_and_motion": "O 97%; stretches Hf–O"}], "optical_modes_by_where_symmetry_allows_them": {"Raman": "3A + 3E", "Raman and infrared": "8T"}, "mean_electronic_permittivity": 7.56}, "ground_state": {"method": "r²SCAN", "program": "dft", "energy_above_hull_meV_per_atom": 65, "magnetic_order": "none"}, "notes_on_the_results": {"notes": ["In the vibration at 196 cm⁻¹, with the largest move of an atom taken as 0.1 Å, the first-order changes of length include −0.01 to +0.13 Å for Hf–Se (2.65 to 2.83 Å long, and changing most at 2.65).", "Polar modes are given at their transverse frequencies, with only the Raman area that is scattered within about 15 cm⁻¹ of those. Their longitudinal and oblique waves scatter at other frequencies, up to 578 cm⁻¹, and are left out of the lines, the total and the shares."]}, "run_times": {"this_property": ["r²SCAN DFPT Γ-point phonons, permittivity and Born charges with their ground state (12 atoms, 54 k-points, further k-points of its own for the field's response): 50 s on 16 vCPUs (Intel Xeon).", "r²SCAN DFPT Raman tensors and χ⁽²⁾ with their ground state (12 atoms, 3×3×3 k-mesh, further k-points of its own for the field's response): 59 s on 16 vCPUs (Intel Xeon).", "Together these used 29 vCPU-minutes."]}}